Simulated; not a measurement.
{"formula": "La", "space_group": "Im-3m", "property": "phonon spectrum", "method": {"name": "harmonic phonons by finite displacements in r²SCAN", "program": "The DFT code for the forces and phonopy 4.13 for the interpolation, with our own scripts for the force constants and sums", "known_error": "Our tests against measurement had no spectrum whose electrons changed their state."}, "caution": "Some of these results are doubtful; see the notes after them.", "structure": {"cell": {"a": 4.246}, "sites": [["La", "2a", 0, 0, 0]], "relaxed_in": "r²SCAN", "starting_structure": "a calculated one from the Materials Project"}, "values": {"has_imaginary_modes": null, "highest_frequency_cm-1": null, "mean_frequency_cm-1": null, "zero_point_energy_meV_per_atom": null, "vibrational_entropy_J_per_K_mol_atoms": null, "isochoric_heat_capacity_J_per_K_mol_atoms": null}, "ground_state": {"method": "r²SCAN", "program": "dft", "energy_above_hull_meV_per_atom": 102, "magnetic_order": "ferromagnetic"}, "notes_on_the_results": {"notes": ["The spectrum isn't settled, since shifts of the atoms by about 0.003 Å changed the energy or the moments by more than harmonic forces allow.", "So the following numbers, which the forces give all the same, don't count as values. They may be far off, and show neither that the crystal is stable nor that it would distort. They were found by frozen waves at 8 distinct wavevectors, interpolated by phonopy from a superlattice that is at least 14 Å across. The lowest mode is 260i cm⁻¹ at N.", "The whole spectrum's top is 135 cm⁻¹.", "On the zone's boundary, where a wave doubles the cell, the lowest mode at each point is 260i cm⁻¹ at N and 43i cm⁻¹ at H.", "With every imaginary mode, which is 34.8% of all, taken as a real one of the same size, the sums over the zone give a mean frequency of 65 cm⁻¹, a zero-point energy of 12.1 meV per atom, and at 298 K an entropy of 59.3 and a heat capacity of 24.7 J/(K·mol of atoms).", "The remaining notes are on the crystal's structure and ground state.", "Another structure of this formula, a measured one (COD 9008525) in space group P6_3/mmc, lies 102 meV per atom below the crystal.", "DFT often gives a metal weak moments that the real one lacks, so this one's may not be real."]}, "run_times": {"this_property": ["r²SCAN single point, 3 runs (1 atom, 6,912 k-points, spin-polarised): 9 to 13 s each on 4 vCPUs (AMD EPYC), summing to 32 s.", "r²SCAN single point, 8 runs (spin-polarised): from 96 s (2 atoms, 3,456 k-points) to 23 min (4 atoms, 1,728 k-points) on 16 vCPUs (AMD EPYC), summing to 87 min.", "phonopy, phonon spectrum and thermal properties from given force constants (1 atom): 2 s on 4 vCPUs (AMD EPYC).", "Together these used 23 vCPU-hours."]}}